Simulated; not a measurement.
{"formula": "Sr3NiInO6", "space_group": "C2/c", "property": "Bader charges", "method": {"name": "r²SCAN+U (U = 2.4 eV on Ni), with Bader's analysis of the density", "program": "our DFT code", "known_error": "In our tests on over 100 crystals, our DFT code's and VASP's mean charges of an element differed by 0.01 e in the median, and by about 0.3 e at most, in perchlorates, where our DFT code's match a calculation with all the electrons."}, "notes": ["Sites are numbered by element in the order of the structure's list, and are given only where an element's atoms differ by 0.05 e or more.", "A Bader charge is not an oxidation state: in a salt it's usually smaller, and in an alloy it also counts how the atoms share the space.", "Our own script averages the atoms' charges, and gives any maximum of the density on a bond between two like atoms of a non-metal or metalloid to those atoms.", "The remaining notes are on the crystal's structure and ground state.", "In our tests on oxides, the gap in r²SCAN with a U missed measured ones by 0.5 eV on average, and was about as often too wide as too narrow.", "r²SCAN+U can choose the wrong magnetic order, or give one to a crystal that really has none."], "caution": "The crystal's structure or ground state is in some doubt; see the notes after the results.", "values": {"mean_charges_e": {"Sr": 1.59, "Ni": 1.35, "In": 1.81, "O": -1.32}, "charges_of_unlike_sites_e": {"O1": -1.29, "O2": -1.3, "O3": -1.37}, "mean_basin_volumes_Å3": {"Sr": 15.9, "Ni": 7.6, "In": 13.0, "O": 13.5}}, "structure": {"cell": {"a": 9.063, "b": 9.616, "c": 6.85, "beta": 92.45}, "sites": [["Sr", "4e", 0, 0.1192, 0.25], ["Sr", "8f", 0.1865, 0.4333, 0.3794], ["Ni", "4c", 0.25, 0.25, 0], ["In", "4e", 0, 0.7446, 0.25], ["O", "8f", 0.0696, 0.3469, 0.0451], ["O", "8f", 0.1258, 0.0929, 0.9136], ["O", "8f", 0.2221, 0.3214, 0.7048]], "relaxed_in": "r²SCAN+U (U = 2.4 eV on Ni)", "starting_structure": "a calculated one from the Alexandria database"}, "ground_state": {"method": "r²SCAN+U", "program": "our DFT code", "energy_above_hull_meV_per_atom": 0, "magnetic_order": "ferromagnetic", "kind_of_order_is_decided_in_this_method": false}, "notes_on_the_results": {"notes": ["The remaining notes are on the crystal's structure and ground state.", "The magnetic order is undecided, since the lowest states are too close to rank with confidence.", "The gap depends on the order: in r²SCAN+U and on the same k-points, another state, with opposed spins and no net moment, has a gap that is 0.17 eV wider."]}, "run_times": {"this_property": ["Our DFT code, r²SCAN+U single point with Bader charges (22 atoms, 128 k-points, spin-polarised): 46 s on 16 vCPUs (AMD EPYC)."]}}